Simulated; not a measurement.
{"formula": "BaCaZnS3", "space_group": "Cmcm", "property": "lattice thermal conductivity", "of": {"temperature_K": 300}, "method": {"name": "harmonic phonons by finite displacements in r²SCAN", "program": "Our DFT code for the forces and phonopy 4.13 for the interpolation, with our own scripts for the force constants and sums", "known_error": "In our tests of r²SCAN, 11 of 136 crystals with a measured structure had an imaginary mode, and in 7 crystals whose lowest mode was at 20i to 73i cm⁻¹, VASP's lay within 9 cm⁻¹ of it."}, "notes": ["Wavevectors q are in the reciprocal axes of the conventional cell. After ≡ comes the shortest equivalent one.", "The remaining notes are on the crystal's structure and ground state.", "The gap in r²SCAN is typically 20 to 30% too narrow, by our tests."], "values": {"conductivity_W_per_m_K": null}, "structure": {"cell": {"a": 4.081, "b": 13.657, "c": 10.604}, "sites": [["Ba", "4c", 0, 0.2538, 0.25], ["Ca", "4a", 0, 0, 0], ["Zn", "4c", 0, 0.5349, 0.25], ["S", "4c", 0, 0.935, 0.25], ["S", "8f", 0, 0.3671, 0.5731]], "relaxed_in": "r²SCAN", "starting_structure": "a calculated one from the Open Quantum Materials Database"}, "ground_state": {"method": "r²SCAN", "program": "our DFT code", "energy_above_hull_meV_per_atom": 23, "magnetic_order": "none"}, "notes_on_the_results": {"notes": ["No conductivity was calculated, since the Boltzmann equation needs every phonon to be real.", "There are imaginary modes at 1 of the 6 wavevectors that were calculated. The lowest calculated mode is 27i cm⁻¹ at the zone-boundary point q = (1, 0, 0) ≡ (0, 1, 0). It has 54% of its kinetic energy on Ba, 25% on S and 11% on Zn, and moves the atoms mostly along c. So the crystal would distort at 0 K, unless zero-point motion prevents it. Heat can make such a structure stable, which harmonic phonons can't show."]}, "run_times": {"this_property": ["Our DFT code, r²SCAN single point, 15 runs (12 atoms, 64 k-points): 17 to 29 s each on 4 vCPUs (AMD EPYC), summing to 5.0 min.", "Our DFT code, r²SCAN single point, 41 runs (24 atoms, 32 k-points): 11 to 16 s each on 16 vCPUs (AMD EPYC), summing to 9.3 min.", "Our DFT code, r²SCAN DFPT permittivity and Born charges with their ground state (12 atoms, 81 k-points, further k-points of its own for the field's response): 18 s on 16 vCPUs (AMD EPYC).", "phonopy, phonon spectrum and thermal properties from given force constants (12 atoms): 3 s on 4 vCPUs (AMD EPYC).", "phonopy, phonon density of states from given force constants (12 atoms): 2 s on 4 vCPUs (AMD EPYC).", "Together these used 2.9 vCPU-hours."]}}